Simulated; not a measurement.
{"formula": "Cr3RhN", "space_group": "Pm-3m", "property": "magnetic ground state among collinear orders", "method": {"name": "r²SCAN", "program": "dft", "known_error": "On metals of V to Ni other than oxides and halides in our tests, it told rightly whether a magnet has a net moment or is an antiferromagnet in 82 of 96, made strong magnets' net moments 14% too large on average, and gave moments to 13 of 22 that have no magnetic order."}, "notes": ["The moments are spins alone, and a site's is that within a sphere whose radius is about 0.4 of its atom's shortest bond.", "r²SCAN can give a metal moments that are too large, or that the real one lacks, and can choose the wrong order.", "r²SCAN puts the magnetic metals Cr, Fe and Co too low in energy beside many of their compounds, so this crystal's energy above the hull may be too high."], "caution": "Some of these results are doubtful; see the notes after them.", "structure": {"cell": {"a": 3.927}, "sites": [["Cr", "3c", 0, 0.5, 0.5], ["Rh", "1a", 0, 0, 0], ["N", "1b", 0.5, 0.5, 0.5]], "relaxed_in": "r²SCAN", "starting_structure": "a calculated one from the Materials Project"}, "values": {"magnetic_order": "antiferromagnetic", "kind_of_order_is_decided_in_this_method": true, "net_moment_μB_per_formula_unit": 0.0, "site_moments_μB": {"Cr": [2.32, -2.32], "Rh": [0.04, -0.04]}, "list_of_orders": [{"order": "the ground state's order (spins opposed in half of the Cr–Cr pairs at 2.78 Å and all of the bridged Cr–Cr pairs at 3.93 Å)", "energy_meV_per_magnetic_atom": -353}, {"order": "spins opposed in 2/3 of the Cr–Cr pairs at 2.78 Å and none of the bridged Cr–Cr pairs at 3.93 Å", "energy_meV_per_magnetic_atom": -336}, {"order": "spins opposed in 2/3 of the Cr–Cr pairs at 2.78 Å and 1/3 of the bridged Cr–Cr pairs at 3.93 Å", "energy_meV_per_magnetic_atom": -310}, {"order": "parallel spins", "energy_meV_per_magnetic_atom": 0}]}, "ground_state": {"method": "r²SCAN", "program": "dft", "energy_above_hull_meV_per_atom": 69}, "notes_on_the_results": {"notes": ["By their coarse meshes of k-points, the list's energies can be several meV off.", "Spins are opposed in half of the Cr–Cr pairs at 2.78 Å and in all at 3.93 Å. The spins form alternating (111) layers, 2.3 Å apart. The pairs that N bridges at over 140° are Cr–N–Cr at 3.93 Å (180°), all opposed.", "This is the lowest state found from 17 collinear starts. The list's distances and energies, per Cr, are from rougher runs with fewer k-points, on one structure close to the final one. With the two compared states relaxed and with the full k-points, this state lies 325 meV per Cr below parallel spins. The list leaves out further states, from −216 up.", "By our own fit to the orders' energies, the Cr–Cr pairs at 2.78 Å favour opposed spins, yet this order has half of them parallel. So a non-collinear order, which this search leaves out, may be lower.", "In its magnetic order, a distortion strains the crystal by up to 2.6%, which is averaged out in the structure that is given."]}}